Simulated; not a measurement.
{"formula": "KPO3NH3", "space_group": "P2_1/c", "property": "phonon spectrum", "method": {"name": "harmonic phonons by finite displacements in r²SCAN", "program": "The DFT code for the forces and phonopy 4.13 for the interpolation, with our own scripts for the force constants and sums", "known_error": "In our tests of r²SCAN on insulators without moments, the highest optical frequency at Γ, without any longitudinal shift, was typically 1.3% from the measured one (91 crystals) and the entropy at 298 K 1.2% (62), with nine in ten within about 6 and 4%, but one soft polar mode was 30% too low."}, "notes": ["The force constants are from frozen waves at 8 distinct wavevectors, on a superlattice that is at least 12 Å across.", "The LO–TO splitting is from Born charges and ε∞ found by perturbation theory with r²SCAN.", "The optical frequencies at Γ are without the shift of the longitudinal modes.", "The sums over the modes are given whether or not the crystal survives to each temperature, and leave out anharmonicity and thermal expansion.", "An instability between the calculated wavevectors could be missed, as could a weak one to a uniform strain.", "The Debye temperature is that of a Debye spectrum with the same mean frequency, and can lie far from the usual one, which rests on the sound waves.", "The dispersion's lines are in the reciprocal axes of the conventional cell, and run from Γ up to the wave that doubles the primitive cell. A point with * is interpolated, which is least sure for the lowest branches, and can make a real mode imaginary. At ζ = 0 the longitudinal modes have their shift for that direction. Only the lowest and the highest modes are listed, and … stands for the rest.", "Wavevectors q are in the reciprocal axes of the conventional cell.", "The remaining notes are on the crystal's structure and ground state.", "The gap in r²SCAN is typically 20 to 30% too narrow, by our tests."], "caution": "The crystal's structure or ground state is in some doubt; see the notes after the results.", "values": {"has_imaginary_modes": false, "highest_frequency_cm-1": 3104, "optical_frequencies_at_gamma_cm-1": [64, 89, 91, 99, 104, 106, 110, 111, 113, 124, 125, 125, 130, 136, 142, 144, 145, 149, 151, 152, 162, 165, 169, 179, 184, 194, 205, 210, 214, 214, 218, 219, 235, 343, 349, 357, 368, 369, 379, 381, 382, 486, 491, 491, 494, 498, 499, 503, 504, 504, 508, 511, 516, 611, 612, 618, 621, 670, 671, 680, 681, 982, 984, 987, 999, 1037, 1038, 1046, 1047, 1059, 1063, 1076, 1077, 1143, 1154, 1158, 1159, 1159, 1161, 1183, 1203, 1489, 1493, 1498, 1503, 1664, 1664, 1665, 1665, 1673, 1675, 1678, 1680, 2982, 2982, 3000, 3003, 3014, 3015, 3030, 3040, 3041, 3062, 3070, 3089], "highest_longitudinal_frequency_at_gamma_cm-1": 3104, "frequencies_at_zone_boundary_cm-1": {"q = (0, 0, 1/2)": [46, 46, 51, 51, 80, 80, 97, 97, 112, 112, 119, 119, 127, 127, 129, 129, 134, 134, 142, 142, 148, 148, 162, 162, 174, 174, 180, 180, 194, 194, 217, 217, 218, 218, 234, 234, 346, 346, 364, 364, 370, 370, 398, 398, 488, 488, 496, 496, 498, 498, 502, 502, 510, 510, 514, 514, 615, 615, 617, 617, 671, 671, 680, 680, 982, 982, 993, 993, 1039, 1039, 1046, 1046, 1061, 1061, 1077, 1077, 1151, 1151, 1157, 1157, 1169, 1169, 1216, 1216, 1491, 1491, 1501, 1501, 1664, 1664, 1665, 1665, 1675, 1675, 1680, 1680, 2982, 2982, 3003, 3003, 3014, 3014, 3040, 3040, 3065, 3065, 3092, 3092], "q = (0, 1/2, 1/2)": [52, 52, 63, 63, 84, 84, 99, 99, 107, 107, 114, 114, 126, 126, 129, 129, 137, 137, 141, 141, 148, 148, 151, 151, 162, 162, 178, 178, 197, 197, 216, 216, 237, 237, 238, 238, 345, 345, 367, 367, 369, 369, 376, 376, 487, 487, 495, 495, 500, 500, 507, 507, 510, 510, 518, 518, 614, 614, 617, 617, 678, 678, 686, 686, 983, 983, 996, 996, 1038, 1038, 1046, 1046, 1061, 1061, 1076, 1076, 1158, 1158, 1161, 1161, 1173, 1173, 1175, 1175, 1494, 1494, 1502, 1502, 1664, 1664, 1665, 1665, 1674, 1674, 1680, 1680, 2982, 2982, 3001, 3001, 3024, 3024, 3033, 3033, 3056, 3056, 3078, 3078], "q = (0, 1/2, 0)": [62, 62, 72, 72, 80, 80, 92, 92, 102, 102, 121, 121, 122, 122, 129, 129, 134, 134, 141, 141, 148, 148, 157, 157, 166, 166, 187, 187, 193, 193, 210, 210, 217, 217, 248, 248, 345, 345, 366, 366, 370, 370, 376, 376, 486, 486, 498, 498, 498, 498, 506, 506, 509, 509, 522, 522, 611, 611, 620, 620, 676, 676, 692, 692, 982, 982, 1001, 1001, 1038, 1038, 1046, 1046, 1061, 1061, 1076, 1076, 1148, 1148, 1158, 1158, 1170, 1170, 1183, 1183, 1494, 1494, 1502, 1502, 1663, 1663, 1666, 1666, 1673, 1673, 1680, 1680, 2982, 2982, 3003, 3003, 3024, 3024, 3039, 3039, 3045, 3045, 3079, 3079], "q = (1/2, 0, 1/2)": [74, 74, 77, 77, 96, 96, 99, 99, 110, 110, 110, 110, 116, 116, 130, 130, 131, 131, 137, 137, 143, 143, 159, 159, 162, 162, 183, 183, 192, 192, 211, 211, 222, 222, 240, 240, 351, 351, 368, 368, 376, 376, 385, 385, 486, 486, 490, 490, 500, 500, 502, 502, 506, 506, 519, 519, 619, 619, 621, 621, 670, 670, 679, 679, 982, 982, 988, 988, 1038, 1038, 1045, 1045, 1068, 1068, 1072, 1072, 1152, 1152, 1160, 1160, 1177, 1177, 1215, 1215, 1494, 1494, 1498, 1498, 1660, 1660, 1665, 1665, 1675, 1675, 1680, 1680, 2985, 2985, 3010, 3010, 3021, 3021, 3035, 3035, 3065, 3065, 3087, 3087], "q = (1/2, 1/2, 0)": [75, 75, 80, 80, 83, 83, 89, 89, 106, 106, 115, 115, 123, 123, 125, 125, 134, 134, 140, 140, 147, 147, 158, 158, 161, 161, 172, 172, 202, 202, 206, 206, 230, 230, 252, 252, 356, 356, 362, 362, 370, 370, 377, 377, 487, 487, 492, 492, 498, 498, 506, 506, 510, 510, 514, 514, 619, 619, 620, 620, 677, 677, 679, 679, 985, 985, 986, 986, 1038, 1038, 1044, 1044, 1067, 1067, 1071, 1071, 1156, 1156, 1158, 1158, 1185, 1185, 1196, 1196, 1496, 1496, 1497, 1497, 1660, 1660, 1664, 1664, 1676, 1676, 1679, 1679, 2985, 2985, 3009, 3009, 3019, 3019, 3037, 3037, 3059, 3059, 3084, 3084], "q = (1/2, 1/2, 1/2)": [79, 79, 84, 84, 91, 91, 96, 96, 105, 105, 110, 110, 116, 116, 127, 127, 135, 135, 135, 135, 146, 146, 152, 152, 167, 167, 170, 170, 208, 208, 210, 210, 225, 225, 247, 247, 358, 358, 360, 360, 371, 371, 377, 377, 486, 486, 491, 491, 502, 502, 504, 504, 512, 512, 513, 513, 620, 620, 620, 620, 677, 677, 679, 679, 985, 985, 986, 986, 1038, 1038, 1044, 1044, 1067, 1067, 1071, 1071, 1159, 1159, 1162, 1162, 1188, 1188, 1188, 1188, 1496, 1496, 1497, 1497, 1661, 1661, 1664, 1664, 1676, 1676, 1679, 1679, 2985, 2985, 3007, 3007, 3026, 3026, 3030, 3030, 3061, 3061, 3083, 3083], "q = (1/2, 0, 0)": [81, 82, 82, 84, 88, 90, 93, 102, 105, 106, 109, 110, 115, 117, 123, 128, 129, 138, 141, 142, 144, 146, 151, 158, 160, 171, 182, 185, 192, 197, 209, 219, 220, 222, 227, 241, 357, 357, 357, 368, 377, 380, 381, 384, 486, 488, 489, 492, 498, 499, 499, 503, 510, 511, 513, 516, 619, 619, 619, 622, 670, 670, 678, 680, 981, 982, 989, 989, 1039, 1039, 1043, 1046, 1068, 1068, 1070, 1073, 1150, 1153, 1156, 1163, 1168, 1180, 1215, 1222, 1493, 1494, 1497, 1498, 1659, 1661, 1664, 1666, 1674, 1677, 1680, 1680, 2984, 2985, 3008, 3010, 3014, 3029, 3034, 3039, 3055, 3072, 3082, 3093]}, "dispersion_cm-1": {"(ζ, 0, 0)": {"ζ = 0": [0, 0, 0, 64, 89, 91, 100, 104, 106, 110, 111, 113, 124, 125, 125, 130, 136, 142, "…", 3041, 3054, 3070, 3082, 3089], "ζ = 1/4*": [40, 49, 74, 75, 85, 94, 98, 101, 103, 105, 112, 114, 118, 122, 123, "…", 3039, 3054, 3067, 3082, 3093], "ζ = 1/2": [81, 82, 82, 84, 88, 90, 93, 102, 105, 106, 109, 110, 115, 117, 123, "…", 3039, 3055, 3072, 3082, 3093]}, "(0, ζ, 0)": {"ζ = 0": [0, 0, 0, 64, 89, 92, 99, 104, 106, 110, 111, 113, 124, 125, 125, 130, 136, 142, "…", 3040, 3041, 3062, 3070, 3091], "ζ = 1/4*": [33, 40, 50, 68, 84, 90, 94, 99, 102, 113, 114, 116, 120, 124, 127, "…", 3040, 3042, 3055, 3074, 3086], "ζ = 1/2": [62, 62, 72, 72, 80, 80, 92, 92, 102, 102, 121, 121, 122, 122, 129, 129, 134, 134, 141, 141, 148, 148, 157, 157, 166, 166, 187, 187, 193, 193, "…", 3003, 3003, 3024, 3024, 3039, 3039, 3045, 3045, 3079, 3079]}, "(0, 0, ζ)": {"ζ = 0": [0, 0, 0, 64, 89, 91, 103, 104, 106, 110, 111, 113, 124, 125, 125, 130, 136, 142, "…", 3041, 3058, 3070, 3089, 3096], "ζ = 1/4*": [26, 26, 40, 61, 73, 96, 99, 106, 110, 111, 114, 114, 121, 126, 128, "…", 3040, 3060, 3069, 3090, 3095], "ζ = 1/2": [46, 46, 51, 51, 80, 80, 97, 97, 112, 112, 119, 119, 127, 127, 129, 129, 134, 134, 142, 142, 148, 148, 162, 162, 174, 174, 180, 180, 195, 195, "…", 3003, 3003, 3014, 3014, 3040, 3040, 3065, 3065, 3092, 3092]}}, "density_of_states": {"bin_width_cm-1": 200, "percent_of_modes": [27, 14, 11, 7, 4, 14, 1, 4, 7, 0, 0, 0, 0, 0, 2, 9]}, "mean_frequency_cm-1": 896, "mean_frequency_by_element_cm-1": {"K": 131, "P": 611, "O": 471, "N": 681, "H": 1743}, "debye_temperature_of_the_mean_frequency_K": 1719, "widest_gap_cm-1": 1301, "branch_groups": [{"branches": 36, "range_cm-1": [0, 252], "kinetic_energy_percent": {"O": 44, "K": 33, "P": 12}}, {"branches": 8, "range_cm-1": [343, 412], "kinetic_energy_percent": {"O": 46, "N": 37, "H": 15}}, {"branches": 12, "range_cm-1": [484, 536], "kinetic_energy_percent": {"O": 64, "P": 16, "N": 13}}, {"branches": 4, "range_cm-1": [611, 622], "kinetic_energy_percent": {"H": 92}}, {"branches": 4, "range_cm-1": [669, 697], "kinetic_energy_percent": {"P": 43, "N": 37, "O": 12}}, {"branches": 4, "range_cm-1": [981, 1003], "kinetic_energy_percent": {"O": 91}}, {"branches": 4, "range_cm-1": [1037, 1047], "kinetic_energy_percent": {"H": 76, "O": 13, "N": 10}}, {"branches": 4, "range_cm-1": [1059, 1077], "kinetic_energy_percent": {"H": 72, "O": 15}}, {"branches": 8, "range_cm-1": [1143, 1230], "kinetic_energy_percent": {"O": 44, "P": 43, "H": 11}}, {"branches": 4, "range_cm-1": [1489, 1503], "kinetic_energy_percent": {"H": 87, "N": 13}}, {"branches": 4, "range_cm-1": [1659, 1666], "kinetic_energy_percent": {"H": 97}}, {"branches": 4, "range_cm-1": [1673, 1680], "kinetic_energy_percent": {"H": 97}}, {"branches": 2, "range_cm-1": [2981, 2985], "kinetic_energy_percent": {"H": 95}}, {"branches": 10, "range_cm-1": [3000, 3104], "kinetic_energy_percent": {"H": 93}}], "zero_point_energy_meV_per_atom": 166.7, "vibrational_free_energy_meV_per_atom": {"50 K": 167, "100 K": 165, "200 K": 157, "298 K": 145, "600 K": 81, "1000 K": -45}, "vibrational_entropy_J_per_K_mol_atoms": {"50 K": 1.3, "100 K": 4.4, "200 K": 10.1, "298 K": 14.6, "600 K": 25.3, "1000 K": 35.1}, "isochoric_heat_capacity_J_per_K_mol_atoms": {"50 K": 2.8, "100 K": 6.2, "200 K": 10.2, "298 K": 12.8, "600 K": 17.6, "1000 K": 20.7}, "isochoric_specific_heat_at_298_K_J_per_g_K": 0.85, "mean_on_site_force_constant_N_per_m": {"K": 44, "P": 1024, "O": 337, "N": 836, "H": 234}, "rms_displacement_along_one_axis_at_298_K_Å": {"K": 0.131, "P": 0.106, "O": 0.132, "N": 0.119, "H": 0.163}, "rms_displacement_along_one_axis_at_0_K_Å": {"K": 0.061, "P": 0.048, "O": 0.068, "N": 0.064, "H": 0.126}, "rms_displacement_by_axis_at_298_K_Å": {"K": {"a": 0.133, "b": 0.123, "c": 0.137}, "P": {"a": 0.099, "b": 0.115, "c": 0.104}, "O": {"a": 0.124, "b": 0.142, "c": 0.13}, "N": {"a": 0.118, "b": 0.118, "c": 0.12}, "H": {"a": 0.162, "b": 0.162, "c": 0.164}}}, "structure": {"cell": {"a": 6.118, "b": 6.878, "c": 11.872, "beta": 120.42}, "sites": [["K", "4e", 0.0386, 0.0114, 0.2901], ["P", "4e", 0.34, 0.6588, 0.5889], ["O", "4e", 0.1406, 0.7041, 0.4491], ["O", "4e", 0.2698, 0.7155, 0.6896], ["O", "4e", 0.3908, 0.205, 0.8752], ["N", "4e", 0.3354, 0.103, 0.0901], ["H", "4e", 0.1613, 0.1514, 0.0755], ["H", "4e", 0.3566, 0.1525, 0.0133], ["H", "4e", 0.4798, 0.1638, 0.1763]], "relaxed_in": "r²SCAN", "starting_structure": "a calculated one from the Materials Project"}, "ground_state": {"method": "r²SCAN", "program": "dft", "energy_above_hull_meV_per_atom": 0, "magnetic_order": "none"}, "notes_on_the_results": {"notes": ["The zone's boundary is listed only where a wave doubles the cell. The softest mode there has 38% of its kinetic energy on O, 31% on K and 20% on P, and moves the atoms mostly along b. O moves furthest.", "The remaining notes are on the crystal's structure and ground state.", "Learned potentials relaxed some other structures of this formula and put them higher, and DFT didn't calculate them, so one may still be lower."]}, "run_times": {"this_property": ["r²SCAN single point (36 atoms, 32 k-points): 22 s on 4 vCPUs (AMD EPYC).", "r²SCAN single point, 245 runs: from 7 s (36 atoms, 32 k-points) to 27 s (72 atoms, 16 k-points) on 16 vCPUs, summing to 64 min.", "r²SCAN DFPT permittivity and Born charges with their ground state (36 atoms, 24 k-points, further k-points of its own for the field's response): 17 s on 16 vCPUs (AMD EPYC).", "phonopy, phonon spectrum and thermal properties from given force constants (36 atoms): 10 s on 4 vCPUs (AMD EPYC).", "phonopy, phonon density of states from given force constants (36 atoms): 4 s on 4 vCPUs (AMD EPYC).", "phonopy, phonon dispersion from given force constants (36 atoms): 2 s on 4 vCPUs (AMD EPYC).", "Together these used 17 vCPU-hours."]}}